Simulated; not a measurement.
{"formula": "LaRhSb", "space_group": "I4_1md", "property": "orbital make-up of the electronic states", "method": {"name": "r²SCAN+rVV10, with Löwdin's projections of the states", "program": "our DFT code", "known_error": "In our tests on 61 crystals, our DFT code and VASP agreed within 0.05 eV on a centre and 1 point on a share nine times in ten, but another choice of orbitals often changes a share by 10 to 60% of itself, and typically moves a centre by 0.1 eV, or by 0.3 for an early metal's d and 0.7 for a metal's p."}, "notes": ["Our DFT code projects the states on free atoms' orbitals, made orthogonal by Löwdin's method, and our own script averages over energy, so counts and shares are approximate.", "A shell's centre is the mean energy of the middle 80% of its filled states, over all its element's atoms, and its marks are the means around their 10% and 90% points. Its count includes its share of the bonds, so a formally empty shell has one too.", "Energies are from the Fermi level, and states are counted down to −12 eV, or −17 for La 5d, Sb 5s and Sb 5p. A shell may have gaps between its marks, so its centre is a mean and needn't be a level. Weight in a distant band can pull a mark far out, and the centre too.", "Densities of states are of both spins, and are converged to about 5%, except beside narrow peaks and in dips. Those at the Fermi level are averaged over about 0.1 eV, so beside a steep edge they take in its tail.", "The rest of the states lies in shells that aren't named, such as most elements' outer s, or in no orbital, as between the atoms. Most metals' empty p shells aren't projected on, so their neighbours' counts and shares take in part of that weight.", "The d shell of La is wide enough to take in part of the neighbours' states, so its weight in the filled states and at the Fermi level can be too high.", "The f shell of La is empty in the free atom, so its count is mixed in from other states, and its weight in the filled states and at the Fermi level depends much on the projection.", "These states are calculated without spin–orbit coupling, which would split Sb 5p."], "caution": "The crystal's structure or ground state is in some doubt; see the notes after the results.", "structure": {"cell": {"a": 4.266, "c": 16.386}, "sites": [["La", "4a", 0, 0, 0], ["Rh", "4a", 0, 0, 0.4322], ["Sb", "4a", 0, 0, 0.5906]], "relaxed_in": "r²SCAN+rVV10", "starting_structure": "a calculated one from the Alexandria database"}, "values": {"filled_shells": {"La 5d": {"electrons_per_atom": 2.0, "centre_eV": -2.36, "lower_mark_eV": null, "upper_mark_eV": -0.5}, "La 4f": {"electrons_per_atom": 0.2, "centre_eV": -1.47, "lower_mark_eV": -4.0, "upper_mark_eV": -0.3}, "Rh 4d": {"electrons_per_atom": 8.5, "centre_eV": -2.09, "lower_mark_eV": -3.8, "upper_mark_eV": -0.8}, "Sb 5s": {"electrons_per_atom": 1.5, "centre_eV": -9.62, "lower_mark_eV": -10.0, "upper_mark_eV": -7.3}, "Sb 5p": {"electrons_per_atom": 3.5, "centre_eV": -2.93, "lower_mark_eV": -4.5, "upper_mark_eV": -0.6}}, "states_at_the_fermi_level_per_eV_per_atom": 0.5, "mean_states_per_eV_per_atom_in_ranges_from_the_fermi_level": {"−1.5 to 0 eV": 0.91, "−0.3 to 0 eV": 0.52, "0 to 0.3 eV": 0.4, "0 to 1.5 eV": 0.54}, "shares_at_the_fermi_level_percent": {"Rh 4d": 36, "Sb 5p": 28, "La 5d": 23, "La 4f": 5, "Sb 5s": 1, "the rest": 6}, "states_at_the_fermi_level_per_eV_per_atom_of_its_element": {"La 5d": 0.35, "La 4f": 0.079, "Rh 4d": 0.53, "Sb 5s": 0.02, "Sb 5p": 0.41}}, "ground_state": {"method": "r²SCAN+rVV10", "program": "our DFT code", "energy_above_hull_meV_per_atom": 19, "magnetic_order": "none"}, "notes_on_the_results": {"notes": ["Part of La 5d lies far down, among the s bands, which pull its lower mark down to −6.9 eV, so that isn't given as a value.", "Within 1.5 eV of the Fermi level the density of states, per eV and atom and averaged over about 0.1 eV, is highest (1.23) at the lower end of that range. Within 1.5 eV of the Fermi level it is lowest (0.36) at +0.25 eV.", "The remaining notes are on the crystal's structure and ground state.", "The crystal lies 19 meV per atom above another structure of this formula, one from the Materials Project in space group Pnma."]}, "run_times": {"this_property": ["Our DFT code, r²SCAN+rVV10 single point with density of states (6 atoms, 9×9×9 k-mesh, 16×16×16 k-mesh for the density of states): 60 s on 16 vCPUs (Intel Xeon)."]}}